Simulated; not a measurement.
{"material": "amorphous Nd₀.₉Si₀.₁O₁.₅₅ on GaN", "family": "amorphous insulators on GaN and silicon carbide", "design": {"channel": "GaN", "host": "Nd", "guest": "Si", "share": 0.1, "nitrogen": 0}, "what": "one periodic stack of partly crystallised Nd₀.₉Si₀.₁O₁.₅₅ and GaN(0001), with two interfaces", "formula": "Ga120Nd36H18N120O71Si4", "method": "Quenched from the melt with the learned potential PET-MAD, and partly relaxed in r²SCAN (our DFT code) with the channel's inner planes held. The barriers use this stack's line-up, HSE06 edges for the channel, and dielectric-dependent PBE0 edges for the vibrating glass. The channel is two mirrored halves, whose backs are capped with hydrogen and face each other across a gap.", "check_against_measurements": {"summary": "Barriers for holes were compared with 18 photoemission values from three groups, mostly of simple oxides on GaN. A change of insulator within one group's values was 0.63 eV off, against 1.03 eV for predicting no change, but among the metal oxides alone it was hardly better than predicting no change. Barriers for electrons failed the same check (1.6 eV off, no better than no change), and oxynitrides, the interface's own dipole and the other properties are unchecked.", "properties": {"barrier for holes": {"bar": "missed, with an error in a change of 0.63 eV, where 0.5 was allowed and predicting no change gives 1.03", "least_change_taken_as_resolved": "0.65 eV"}}, "failed": {"barrier for electrons": "an error in a change of 1.63 eV, against a bar of 0.50 and 1.60 for predicting no change"}}, "known_limit": "Against 12 measured cases on GaN and SiC, ten of this method's conduction edges were within about 0.8 eV, as often high as low. MgO's was about 3 eV too low, and that of an oxide of Al and Ti 1.5 eV too high. So a change in the barrier for electrons between insulators was no better than predicting none. Where our DFT code holds a lanthanide's 4f shell in the core, it uses pslibrary's PAW files with an added f projector. That projector was set by agreement with VASP, so a repeat in VASP isn't wholly independent.", "caveats": ["The learned potential treated Nd as La. DFT has Nd with its 4f shell in the core, so the edges leave out any 4f levels.", "By our own rule, a cell is partly crystallised if its cations' strongest Bragg peak is over half a perfect crystal's. Glassy ones have 0.15 to 0.4 of it, and some lie between.", "The hybrid's gaps of these glasses can miss those of real films by about 2 eV either way. Silica's is 9.9 eV against a measured 8.9 (Afanas'ev and Stesmans, 2000), and MgO's barriers on GaN are 2.3 eV for holes and 0.1 for electrons, against a measured 1.2 and 2.8 (Supardan and colleagues, 2019)."], "quench_ps": 13.8, "partly_crystallised": true, "strongest_bragg_peak_of_the_cations": 0.536, "barriers_ev": {"electrons": 2.147, "holes": -0.01}, "r2scan_gap_at_one_k_point_ev": 1.794, "largest_force_left_ev_angstrom": 0.134, "structure_from_learned_potential": {"lattice_angstrom": [[9.567, 5.524, 0.0], [-9.567, 5.524, 0.0], [0.0, 0.0, 48.617]], "sites_fractional": [["Ga", 0.0072, 0.5142, 0.576], ["Ga", 0.1683, 0.8307, 0.5683], ["Ga", 0.0052, 0.9953, 0.5793], ["Ga", 0.1645, 0.3372, 0.5784], ["Ga", 0.3394, 0.6679, 0.5798], ["Ga", 0.3311, 0.168, 0.5693], ["Ga", 0.5033, 0.5011, 0.5753], ["Ga", 0.6693, 0.8322, 0.5788], ["Ga", 0.5015, 0.0062, 0.5798], ["Ga", 0.6734, 0.3323, 0.5778], ["Ga", 0.8315, 0.662, 0.576], ["Ga", 0.8374, 0.164, 0.5803], ["N", 0.1792, 0.6704, 0.5621], ["N", 0.3342, 0.0017, 0.563], ["N", 0.1641, 0.1683, 0.564], ["N", 0.3349, 0.4999, 0.5645], ["N", 0.504, 0.8386, 0.5662], ["N", 0.5029, 0.3318, 0.5642], ["N", 0.6683, 0.6676, 0.5629], ["N", 0.8388, 0.9974, 0.5657], ["N", 0.67, 0.1639, 0.5649], ["N", 0.8333, 0.4996, 0.563], ["N", 0.9995, 0.8287, 0.5633], ["N", 0.9995, 0.3386, 0.5651], ["Ga", 0.1683, 0.6643, 0.5221], ["Ga", 0.3359, 0.0005, 0.5218], ["Ga", 0.1637, 0.1671, 0.5231], ["Ga", 0.3329, 0.5001, 0.5241], ["Ga", 0.5006, 0.8339, 0.525], ["Ga", 0.503, 0.3354, 0.5228], ["Ga", 0.6671, 0.6679, 0.5232], ["Ga", 0.8332, 0.9998, 0.5248], ["Ga", 0.6679, 0.166, 0.5246], ["Ga", 0.8332, 0.4998, 0.5233], ["Ga", 0.9975, 0.8329, 0.5226], ["Ga", 0.9989, 0.3332, 0.5245], ["N", 0.0, 0.5, 0.5105], ["N", 0.1667, 0.8333, 0.5105], ["N", 0.0, 0.0, 0.5105], ["N", 0.1667, 0.3333, 0.5105], ["N", 0.3333, 0.6667, 0.5105], ["N", 0.3333, 0.1667, 0.5105], ["N", 0.5, 0.5, 0.5105], ["N", 0.6667, 0.8333, 0.5105], ["N", 0.5, 0.0, 0.5105], ["N", 0.6667, 0.3333, 0.5105], ["N", 0.8333, 0.6667, 0.5105], ["N", 0.8333, 0.1667, 0.5105], ["Ga", 0.0, 0.5, 0.4703], ["Ga", 0.1667, 0.8333, 0.4703], ["Ga", 0.0, 0.0, 0.4703], ["Ga", 0.1667, 0.3333, 0.4703], ["Ga", 0.3333, 0.6667, 0.4703], ["Ga", 0.3333, 0.1667, 0.4703], ["Ga", 0.5, 0.5, 0.4703], ["Ga", 0.6667, 0.8333, 0.4703], ["Ga", 0.5, 0.0, 0.4703], ["Ga", 0.6667, 0.3333, 0.4703], ["Ga", 0.8333, 0.6667, 0.4703], ["Ga", 0.8333, 0.1667, 0.4703], ["N", 0.1667, 0.6667, 0.4571], ["N", 0.3333, 1.0, 0.4571], ["N", 0.1667, 0.1667, 0.4571], ["N", 0.3333, 0.5, 0.4571], ["N", 0.5, 0.8333, 0.4571], ["N", 0.5, 0.3333, 0.4571], ["N", 0.6667, 0.6667, 0.4571], ["N", 0.8333, 1.0, 0.4571], ["N", 0.6667, 0.1667, 0.4571], ["N", 0.8333, 0.5, 0.4571], ["N", 0.0, 0.8333, 0.4571], ["N", 1.0, 0.3333, 0.4571], ["Ga", 0.1667, 0.6667, 0.4169], ["Ga", 0.3333, 1.0, 0.4169], ["Ga", 0.1667, 0.1667, 0.4169], ["Ga", 0.3333, 0.5, 0.4169], ["Ga", 0.5, 0.8333, 0.4169], ["Ga", 0.5, 0.3333, 0.4169], ["Ga", 0.6667, 0.6667, 0.4169], ["Ga", 0.8333, 1.0, 0.4169], ["Ga", 0.6667, 0.1667, 0.4169], ["Ga", 0.8333, 0.5, 0.4169], ["Ga", 0.0, 0.8333, 0.4169], ["Ga", 1.0, 0.3333, 0.4169], ["N", 0.0, 0.5, 0.4037], ["N", 0.1667, 0.8333, 0.4037], ["N", 0.0, 0.0, 0.4037], ["N", 0.1667, 0.3333, 0.4037], ["N", 0.3333, 0.6667, 0.4037], ["N", 0.3333, 0.1667, 0.4037], ["N", 0.5, 0.5, 0.4037], ["N", 0.6667, 0.8333, 0.4037], ["N", 0.5, 0.0, 0.4037], ["N", 0.6667, 0.3333, 0.4037], ["N", 0.8333, 0.6667, 0.4037], ["N", 0.8333, 0.1667, 0.4037], ["Ga", 0.0, 0.5, 0.3634], ["Ga", 0.1667, 0.8333, 0.3634], ["Ga", 0.0, 0.0, 0.3634], ["Ga", 0.1667, 0.3333, 0.3634], ["Ga", 0.3333, 0.6667, 0.3634], ["Ga", 0.3333, 0.1667, 0.3634], ["Ga", 0.5, 0.5, 0.3634], ["Ga", 0.6667, 0.8333, 0.3634], ["Ga", 0.5, 0.0, 0.3634], ["Ga", 0.6667, 0.3333, 0.3634], ["Ga", 0.8333, 0.6667, 0.3634], ["Ga", 0.8333, 0.1667, 0.3634], ["N", 0.1667, 0.6667, 0.3503], ["N", 0.3333, 1.0, 0.3503], ["N", 0.1667, 0.1667, 0.3503], ["N", 0.3333, 0.5, 0.3503], ["N", 0.5, 0.8333, 0.3503], ["N", 0.5, 0.3333, 0.3503], ["N", 0.6667, 0.6667, 0.3503], ["N", 0.8333, 1.0, 0.3503], ["N", 0.6667, 0.1667, 0.3503], ["N", 0.8333, 0.5, 0.3503], ["N", 0.0, 0.8333, 0.3503], ["N", 1.0, 0.3333, 0.3503], ["H", 0.3333, 1.0, 0.3293], ["H", 0.1667, 0.1667, 0.3293], ["H", 0.3333, 0.5, 0.3293], ["H", 0.5, 0.8333, 0.3293], ["H", 0.6667, 0.6667, 0.3293], ["H", 0.6667, 0.1667, 0.3293], ["H", 0.8333, 0.5, 0.3293], ["H", 0.0, 0.8333, 0.3293], ["H", 1.0, 0.3333, 0.3293], ["Ga", 0.0024, 0.503, 0.9998], ["Ga", 0.167, 0.8298, 0.0], ["Ga", 0.996, 0.9895, 0.0011], ["Ga", 0.1695, 0.3361, 0.0097], ["Ga", 0.3353, 0.667, 0.001], ["Ga", 0.3345, 0.1712, 0.9962], ["Ga", 0.5039, 0.4976, 0.9987], ["Ga", 0.6694, 0.8404, 0.0007], ["Ga", 0.5, 0.9993, 0.0084], ["Ga", 0.6674, 0.3275, 0.9976], ["Ga", 0.8297, 0.6654, 0.9959], ["Ga", 0.8434, 0.1667, 0.9984], ["N", 0.1688, 0.6661, 0.0142], ["N", 0.3322, 0.0029, 0.0119], ["N", 0.1663, 0.1649, 0.013], ["N", 0.3389, 0.5022, 0.0136], ["N", 0.498, 0.8313, 0.0149], ["N", 0.5019, 0.3298, 0.0123], ["N", 0.6663, 0.669, 0.0123], ["N", 0.8375, 0.002, 0.0141], ["N", 0.6728, 0.164, 0.0128], ["N", 0.8316, 0.4977, 0.011], ["N", 0.9998, 0.8254, 0.0131], ["N", 0.0014, 0.3367, 0.0138], ["Ga", 0.1666, 0.6665, 0.0538], ["Ga", 0.3307, 0.0005, 0.0538], ["Ga", 0.1667, 0.1636, 0.0541], ["Ga", 0.3373, 0.503, 0.0546], ["Ga", 0.5003, 0.8315, 0.055], ["Ga", 0.5004, 0.3328, 0.0525], ["Ga", 0.6676, 0.667, 0.0526], ["Ga", 0.8338, 0.0004, 0.0537], ["Ga", 0.6699, 0.1692, 0.0539], ["Ga", 0.8326, 0.5006, 0.0522], ["Ga", 0.9988, 0.8307, 0.0531], ["Ga", 0.9975, 0.3338, 0.0545], ["N", 0.0, 0.5, 0.0666], ["N", 0.1667, 0.8333, 0.0666], ["N", 0.0, 0.0, 0.0666], ["N", 0.1667, 0.3333, 0.0666], ["N", 0.3333, 0.6667, 0.0666], ["N", 0.3333, 0.1667, 0.0666], ["N", 0.5, 0.5, 0.0666], ["N", 0.6667, 0.8333, 0.0666], ["N", 0.5, 0.0, 0.0666], ["N", 0.6667, 0.3333, 0.0666], ["N", 0.8333, 0.6667, 0.0666], ["N", 0.8333, 0.1667, 0.0666], ["Ga", 0.0, 0.5, 0.1068], ["Ga", 0.1667, 0.8333, 0.1068], ["Ga", 0.0, 0.0, 0.1068], ["Ga", 0.1667, 0.3333, 0.1068], ["Ga", 0.3333, 0.6667, 0.1068], ["Ga", 0.3333, 0.1667, 0.1068], ["Ga", 0.5, 0.5, 0.1068], ["Ga", 0.6667, 0.8333, 0.1068], ["Ga", 0.5, 0.0, 0.1068], ["Ga", 0.6667, 0.3333, 0.1068], ["Ga", 0.8333, 0.6667, 0.1068], ["Ga", 0.8333, 0.1667, 0.1068], ["N", 0.1667, 0.6667, 0.12], ["N", 0.3333, 1.0, 0.12], ["N", 0.1667, 0.1667, 0.12], ["N", 0.3333, 0.5, 0.12], ["N", 0.5, 0.8333, 0.12], ["N", 0.5, 0.3333, 0.12], ["N", 0.6667, 0.6667, 0.12], ["N", 0.8333, 1.0, 0.12], ["N", 0.6667, 0.1667, 0.12], ["N", 0.8333, 0.5, 0.12], ["N", 0.0, 0.8333, 0.12], ["N", 1.0, 0.3333, 0.12], ["Ga", 0.1667, 0.6667, 0.1603], ["Ga", 0.3333, 1.0, 0.1603], ["Ga", 0.1667, 0.1667, 0.1603], ["Ga", 0.3333, 0.5, 0.1603], ["Ga", 0.5, 0.8333, 0.1603], ["Ga", 0.5, 0.3333, 0.1603], ["Ga", 0.6667, 0.6667, 0.1603], ["Ga", 0.8333, 1.0, 0.1603], ["Ga", 0.6667, 0.1667, 0.1603], ["Ga", 0.8333, 0.5, 0.1603], ["Ga", 0.0, 0.8333, 0.1603], ["Ga", 1.0, 0.3333, 0.1603], ["N", 0.0, 0.5, 0.1734], ["N", 0.1667, 0.8333, 0.1734], ["N", 0.0, 0.0, 0.1734], ["N", 0.1667, 0.3333, 0.1734], ["N", 0.3333, 0.6667, 0.1734], ["N", 0.3333, 0.1667, 0.1734], ["N", 0.5, 0.5, 0.1734], ["N", 0.6667, 0.8333, 0.1734], ["N", 0.5, 0.0, 0.1734], ["N", 0.6667, 0.3333, 0.1734], ["N", 0.8333, 0.6667, 0.1734], ["N", 0.8333, 0.1667, 0.1734], ["Ga", 0.0, 0.5, 0.2137], ["Ga", 0.1667, 0.8333, 0.2137], ["Ga", 0.0, 0.0, 0.2137], ["Ga", 0.1667, 0.3333, 0.2137], ["Ga", 0.3333, 0.6667, 0.2137], ["Ga", 0.3333, 0.1667, 0.2137], ["Ga", 0.5, 0.5, 0.2137], ["Ga", 0.6667, 0.8333, 0.2137], ["Ga", 0.5, 0.0, 0.2137], ["Ga", 0.6667, 0.3333, 0.2137], ["Ga", 0.8333, 0.6667, 0.2137], ["Ga", 0.8333, 0.1667, 0.2137], ["N", 0.1667, 0.6667, 0.2269], ["N", 0.3333, 1.0, 0.2269], ["N", 0.1667, 0.1667, 0.2269], ["N", 0.3333, 0.5, 0.2269], ["N", 0.5, 0.8333, 0.2269], ["N", 0.5, 0.3333, 0.2269], ["N", 0.6667, 0.6667, 0.2269], ["N", 0.8333, 1.0, 0.2269], ["N", 0.6667, 0.1667, 0.2269], ["N", 0.8333, 0.5, 0.2269], ["N", 0.0, 0.8333, 0.2269], ["N", 1.0, 0.3333, 0.2269], ["H", 0.3333, 1.0, 0.2478], ["H", 0.1667, 0.1667, 0.2478], ["H", 0.3333, 0.5, 0.2478], ["H", 0.5, 0.8333, 0.2478], ["H", 0.6667, 0.6667, 0.2478], ["H", 0.6667, 0.1667, 0.2478], ["H", 0.8333, 0.5, 0.2478], ["H", 0.0, 0.8333, 0.2478], ["H", 1.0, 0.3333, 0.2478], ["O", 0.2137, 0.7758, 0.7307], ["O", 0.7106, 0.7795, 0.848], ["Nd", 0.541, 0.8349, 0.8326], ["Nd", 0.8999, 0.38, 0.637], ["O", 0.1746, 0.4828, 0.7408], ["Nd", 0.5806, 0.2759, 0.7492], ["O", 0.6526, 0.8805, 0.9651], ["Nd", 0.9179, 0.853, 0.8192], ["O", 0.4085, 0.3595, 0.7748], ["O", 0.505, 0.5059, 0.8999], ["O", 0.2758, 0.1623, 0.8192], ["Nd", 0.6543, 0.2038, 0.8664], ["O", 0.1204, 0.919, 0.7894], ["O", 0.8594, 0.1617, 0.6175], ["O", 0.5344, 0.5127, 0.6134], ["O", 0.042, 0.5282, 0.9622], ["O", 0.1594, 0.3351, 0.6159], ["O", 0.1029, 0.6308, 0.7854], ["O", 0.1808, 0.6624, 0.918], ["Nd", 0.3296, 0.675, 0.7681], ["O", 0.9556, 0.1492, 0.7833], ["O", 0.137, 0.3826, 0.9206], ["O", 0.3204, 0.6977, 0.8563], ["O", 0.4953, 0.9027, 0.7898], ["O", 0.9944, 0.0408, 0.8492], ["Nd", 0.3445, 0.4751, 0.6442], ["O", 0.0001, 0.9785, 0.9641], ["Nd", 0.6099, 0.5964, 0.7656], ["Nd", 0.2024, 0.1051, 0.8691], ["Nd", 0.993, 0.2478, 0.834], ["O", 0.8802, 0.1902, 0.9614], ["O", 0.4759, 0.6363, 0.8005], ["O", 0.7369, 0.412, 0.8966], ["Nd", 0.7367, 0.9835, 0.7639], ["O", 0.0263, 0.5897, 0.6107], ["O", 0.6008, 0.2277, 0.7965], ["O", 0.0527, 0.9791, 0.6147], ["Nd", 0.0514, 0.775, 0.6394], ["Nd", 0.0106, 0.735, 0.7565], ["O", 0.4867, 0.0738, 0.6833], ["O", 0.5772, 0.8701, 0.9069], ["Si", 0.9463, 0.9214, 0.7104], ["Nd", 0.0785, 0.5981, 0.8348], ["O", 0.8522, 0.3788, 0.8189], ["Nd", 0.1451, 0.5862, 0.6998], ["Nd", 0.3737, 0.4098, 0.8193], ["O", 0.642, 0.9257, 0.6747], ["O", 0.1577, 0.4219, 0.8069], ["Nd", 0.0107, 0.8417, 0.9295], ["Nd", 0.3561, 0.8764, 0.8912], ["Nd", 0.3755, 0.0269, 0.8031], ["Nd", 0.6142, 0.6958, 0.9364], ["Nd", 0.654, 0.0664, 0.9392], ["Si", 0.1866, 0.6665, 0.9511], ["Nd", 0.2767, 0.9783, 0.7055], ["Nd", 0.6094, 0.7405, 0.6979], ["Nd", 0.7536, 0.145, 0.6938], ["O", 0.9756, 0.5856, 0.6679], ["Nd", 0.284, 0.5095, 0.888], ["O", 0.6594, 0.791, 0.6166], ["Nd", 0.5036, 0.2209, 0.6463], ["O", 0.2311, 0.3271, 0.8595], ["O", 0.6528, 0.2805, 0.961], ["O", 0.7205, 0.32, 0.6716], ["O", 0.7983, 0.1735, 0.9023], ["O", 0.9819, 0.2872, 0.6729], ["O", 0.4608, 0.0225, 0.616], ["O", 0.9305, 0.6823, 0.8433], ["O", 0.3149, 0.1837, 0.9592], ["O", 0.3274, 0.6728, 0.963], ["O", 0.3064, 0.2516, 0.6554], ["Nd", 0.4442, 0.8543, 0.6483], ["O", 0.077, 0.9773, 0.7321], ["O", 0.1788, 0.8052, 0.962], ["O", 0.8155, 0.675, 0.9589], ["O", 0.63, 0.4107, 0.8339], ["O", 0.816, 0.6698, 0.6144], ["O", 0.0484, 0.066, 0.9079], ["O", 0.3763, 0.6389, 0.6791], ["O", 0.0161, 0.9441, 0.6796], ["O", 0.8017, 0.8136, 0.778], ["O", 0.1692, 0.904, 0.8901], ["O", 0.2349, 0.8202, 0.6687], ["Si", 0.7127, 0.3837, 0.8087], ["O", 0.3622, 0.0958, 0.7515], ["Nd", 0.9802, 0.3857, 0.7662], ["Nd", 0.9414, 0.4075, 0.9149], ["O", 0.7449, 0.1835, 0.7417], ["O", 0.849, 0.7524, 0.7162], ["O", 0.3411, 0.661, 0.6171], ["O", 0.4442, 0.0042, 0.8482], ["O", 0.6561, 0.6238, 0.6592], ["Nd", 0.041, 0.1356, 0.6461], ["Nd", 0.5212, 0.3264, 0.9308], ["Nd", 0.7811, 0.5289, 0.6946], ["O", 0.7412, 0.0685, 0.8464], ["O", 0.7518, 0.489, 0.7822], ["O", 0.9327, 0.5197, 0.7289], ["O", 0.0341, 0.4333, 0.8686], ["O", 0.5497, 0.7529, 0.7428], ["Nd", 0.721, 0.5875, 0.8714], ["O", 0.5045, 0.1169, 0.9066], ["Si", 0.6716, 0.6558, 0.6264], ["O", 0.8441, 0.986, 0.7165], ["Nd", 0.8129, 0.971, 0.884], ["Nd", 0.1047, 0.2004, 0.946], ["Nd", 0.1822, 0.1447, 0.7701], ["O", 0.601, 0.4684, 0.7256], ["O", 0.8033, 0.7702, 0.9049], ["O", 0.6855, 0.3344, 0.6149], ["O", 0.4978, 0.4884, 0.9615]]}, "structure_after_r2scan": {"lattice_angstrom": [[9.567, 5.524, 0.0], [-9.567, 5.524, 0.0], [0.0, 0.0, 48.617]], "sites_fractional": [["Ga", 0.0057, 0.5144, 0.5777], ["Ga", 0.1666, 0.8306, 0.5703], ["Ga", 0.002, 0.9951, 0.5803], ["Ga", 0.1642, 0.3387, 0.5792], ["Ga", 0.3394, 0.6692, 0.5806], ["Ga", 0.3297, 0.1674, 0.5706], ["Ga", 0.501, 0.5017, 0.5753], ["Ga", 0.6683, 0.8332, 0.5788], ["Ga", 0.4997, 0.0054, 0.5808], ["Ga", 0.6705, 0.3316, 0.5785], ["Ga", 0.8293, 0.6613, 0.577], ["Ga", 0.838, 0.1672, 0.5804], ["N", 0.1771, 0.6704, 0.563], ["N", 0.3325, 0.0012, 0.5633], ["N", 0.1625, 0.1679, 0.5646], ["N", 0.3337, 0.5012, 0.5644], ["N", 0.5031, 0.8392, 0.5661], ["N", 0.5009, 0.3322, 0.5642], ["N", 0.6676, 0.6679, 0.5629], ["N", 0.8376, 0.9988, 0.5657], ["N", 0.668, 0.1636, 0.5652], ["N", 0.8319, 0.4994, 0.5635], ["N", 0.9978, 0.8286, 0.5639], ["N", 0.0004, 0.3411, 0.5651], ["Ga", 0.1682, 0.6646, 0.5231], ["Ga", 0.3354, 0.0001, 0.5225], ["Ga", 0.1636, 0.1672, 0.5238], ["Ga", 0.3325, 0.5003, 0.5244], ["Ga", 0.5005, 0.8341, 0.5254], ["Ga", 0.5026, 0.3351, 0.5233], ["Ga", 0.6672, 0.668, 0.5235], ["Ga", 0.8332, 1.0, 0.5252], ["Ga", 0.6675, 0.1657, 0.5251], ["Ga", 0.8332, 0.4998, 0.5239], ["Ga", 0.9975, 0.8328, 0.5234], ["Ga", 0.9992, 0.334, 0.5249], ["N", 0.0, 0.5, 0.5105], ["N", 0.1667, 0.8333, 0.5105], ["N", 0.0, 0.0, 0.5105], ["N", 0.1667, 0.3333, 0.5105], ["N", 0.3333, 0.6667, 0.5105], ["N", 0.3333, 0.1667, 0.5105], ["N", 0.5, 0.5, 0.5105], ["N", 0.6667, 0.8333, 0.5105], ["N", 0.5, 0.0, 0.5105], ["N", 0.6667, 0.3333, 0.5105], ["N", 0.8333, 0.6667, 0.5105], ["N", 0.8333, 0.1667, 0.5105], ["Ga", 0.0, 0.5, 0.4703], ["Ga", 0.1667, 0.8333, 0.4703], ["Ga", 0.0, 0.0, 0.4703], ["Ga", 0.1667, 0.3333, 0.4703], ["Ga", 0.3333, 0.6667, 0.4703], ["Ga", 0.3333, 0.1667, 0.4703], ["Ga", 0.5, 0.5, 0.4703], ["Ga", 0.6667, 0.8333, 0.4703], ["Ga", 0.5, 0.0, 0.4703], ["Ga", 0.6667, 0.3333, 0.4703], ["Ga", 0.8333, 0.6667, 0.4703], ["Ga", 0.8333, 0.1667, 0.4703], ["N", 0.1667, 0.6667, 0.4571], ["N", 0.3333, 1.0, 0.4571], ["N", 0.1667, 0.1667, 0.4571], ["N", 0.3333, 0.5, 0.4571], ["N", 0.5, 0.8333, 0.4571], ["N", 0.5, 0.3333, 0.4571], ["N", 0.6667, 0.6667, 0.4571], ["N", 0.8333, 1.0, 0.4571], ["N", 0.6667, 0.1667, 0.4571], ["N", 0.8333, 0.5, 0.4571], ["N", 0.0, 0.8333, 0.4571], ["N", 1.0, 0.3333, 0.4571], ["Ga", 0.1667, 0.6667, 0.4169], ["Ga", 0.3333, 1.0, 0.4169], ["Ga", 0.1667, 0.1667, 0.4169], ["Ga", 0.3333, 0.5, 0.4169], ["Ga", 0.5, 0.8333, 0.4169], ["Ga", 0.5, 0.3333, 0.4169], ["Ga", 0.6667, 0.6667, 0.4169], ["Ga", 0.8333, 1.0, 0.4169], ["Ga", 0.6667, 0.1667, 0.4169], ["Ga", 0.8333, 0.5, 0.4169], ["Ga", 0.0, 0.8333, 0.4169], ["Ga", 1.0, 0.3333, 0.4169], ["N", 0.0, 0.5, 0.4037], ["N", 0.1667, 0.8333, 0.4037], ["N", 0.0, 0.0, 0.4037], ["N", 0.1667, 0.3333, 0.4037], ["N", 0.3333, 0.6667, 0.4037], ["N", 0.3333, 0.1667, 0.4037], ["N", 0.5, 0.5, 0.4037], ["N", 0.6667, 0.8333, 0.4037], ["N", 0.5, 0.0, 0.4037], ["N", 0.6667, 0.3333, 0.4037], ["N", 0.8333, 0.6667, 0.4037], ["N", 0.8333, 0.1667, 0.4037], ["Ga", 0.0, 0.5, 0.3634], ["Ga", 0.1667, 0.8333, 0.3634], ["Ga", 0.0, 0.0, 0.3634], ["Ga", 0.1667, 0.3333, 0.3634], ["Ga", 0.3333, 0.6667, 0.3634], ["Ga", 0.3333, 0.1667, 0.3634], ["Ga", 0.5, 0.5, 0.3634], ["Ga", 0.6667, 0.8333, 0.3634], ["Ga", 0.5, 0.0, 0.3634], ["Ga", 0.6667, 0.3333, 0.3634], ["Ga", 0.8333, 0.6667, 0.3634], ["Ga", 0.8333, 0.1667, 0.3634], ["N", 0.1667, 0.6667, 0.3503], ["N", 0.3333, 1.0, 0.3503], ["N", 0.1667, 0.1667, 0.3503], ["N", 0.3333, 0.5, 0.3503], ["N", 0.5, 0.8333, 0.3503], ["N", 0.5, 0.3333, 0.3503], ["N", 0.6667, 0.6667, 0.3503], ["N", 0.8333, 1.0, 0.3503], ["N", 0.6667, 0.1667, 0.3503], ["N", 0.8333, 0.5, 0.3503], ["N", 0.0, 0.8333, 0.3503], ["N", 1.0, 0.3333, 0.3503], ["H", 0.3333, 1.0, 0.3293], ["H", 0.1667, 0.1667, 0.3293], ["H", 0.3333, 0.5, 0.3293], ["H", 0.5, 0.8333, 0.3293], ["H", 0.6667, 0.6667, 0.3293], ["H", 0.6667, 0.1667, 0.3293], ["H", 0.8333, 0.5, 0.3293], ["H", 0.0, 0.8333, 0.3293], ["H", 1.0, 0.3333, 0.3293], ["Ga", 0.999, 0.5017, 0.9985], ["Ga", 0.1639, 0.8299, 0.9991], ["Ga", 0.9956, 0.9911, 0.9999], ["Ga", 0.1686, 0.3359, 0.0083], ["Ga", 0.3317, 0.6676, 0.9995], ["Ga", 0.3304, 0.1742, 0.9948], ["Ga", 0.5059, 0.4986, 0.9983], ["Ga", 0.667, 0.8405, 1.0], ["Ga", 0.4995, 0.0012, 0.0069], ["Ga", 0.6622, 0.3232, 0.9973], ["Ga", 0.8305, 0.6675, 0.9956], ["Ga", 0.8412, 0.166, 0.9979], ["N", 0.1654, 0.6655, 0.0136], ["N", 0.3306, 0.004, 0.0108], ["N", 0.1644, 0.1652, 0.0131], ["N", 0.3384, 0.5033, 0.0126], ["N", 0.4947, 0.8314, 0.0143], ["N", 0.4988, 0.3289, 0.0123], ["N", 0.667, 0.6708, 0.0123], ["N", 0.8361, 0.0014, 0.0138], ["N", 0.6727, 0.1638, 0.0134], ["N", 0.8285, 0.4962, 0.0105], ["N", 0.9992, 0.8273, 0.013], ["N", 0.0007, 0.3373, 0.0133], ["Ga", 0.1661, 0.6664, 0.0531], ["Ga", 0.3305, 0.0007, 0.0529], ["Ga", 0.1665, 0.1639, 0.0536], ["Ga", 0.3371, 0.503, 0.0537], ["Ga", 0.4998, 0.8317, 0.0542], ["Ga", 0.4998, 0.3324, 0.0522], ["Ga", 0.6679, 0.6674, 0.0523], ["Ga", 0.8338, 0.0004, 0.0532], ["Ga", 0.6696, 0.1687, 0.0537], ["Ga", 0.8321, 0.5004, 0.0516], ["Ga", 0.9987, 0.8311, 0.0527], ["Ga", 0.9977, 0.3341, 0.0539], ["N", 0.0, 0.5, 0.0666], ["N", 0.1667, 0.8333, 0.0666], ["N", 0.0, 0.0, 0.0666], ["N", 0.1667, 0.3333, 0.0666], ["N", 0.3333, 0.6667, 0.0666], ["N", 0.3333, 0.1667, 0.0666], ["N", 0.5, 0.5, 0.0666], ["N", 0.6667, 0.8333, 0.0666], ["N", 0.5, 0.0, 0.0666], ["N", 0.6667, 0.3333, 0.0666], ["N", 0.8333, 0.6667, 0.0666], ["N", 0.8333, 0.1667, 0.0666], ["Ga", 0.0, 0.5, 0.1068], ["Ga", 0.1667, 0.8333, 0.1068], ["Ga", 0.0, 0.0, 0.1068], ["Ga", 0.1667, 0.3333, 0.1068], ["Ga", 0.3333, 0.6667, 0.1068], ["Ga", 0.3333, 0.1667, 0.1068], ["Ga", 0.5, 0.5, 0.1068], ["Ga", 0.6667, 0.8333, 0.1068], ["Ga", 0.5, 0.0, 0.1068], ["Ga", 0.6667, 0.3333, 0.1068], ["Ga", 0.8333, 0.6667, 0.1068], ["Ga", 0.8333, 0.1667, 0.1068], ["N", 0.1667, 0.6667, 0.12], ["N", 0.3333, 1.0, 0.12], ["N", 0.1667, 0.1667, 0.12], ["N", 0.3333, 0.5, 0.12], ["N", 0.5, 0.8333, 0.12], ["N", 0.5, 0.3333, 0.12], ["N", 0.6667, 0.6667, 0.12], ["N", 0.8333, 1.0, 0.12], ["N", 0.6667, 0.1667, 0.12], ["N", 0.8333, 0.5, 0.12], ["N", 0.0, 0.8333, 0.12], ["N", 1.0, 0.3333, 0.12], ["Ga", 0.1667, 0.6667, 0.1603], ["Ga", 0.3333, 1.0, 0.1603], ["Ga", 0.1667, 0.1667, 0.1603], ["Ga", 0.3333, 0.5, 0.1603], ["Ga", 0.5, 0.8333, 0.1603], ["Ga", 0.5, 0.3333, 0.1603], ["Ga", 0.6667, 0.6667, 0.1603], ["Ga", 0.8333, 1.0, 0.1603], ["Ga", 0.6667, 0.1667, 0.1603], ["Ga", 0.8333, 0.5, 0.1603], ["Ga", 0.0, 0.8333, 0.1603], ["Ga", 1.0, 0.3333, 0.1603], ["N", 0.0, 0.5, 0.1734], ["N", 0.1667, 0.8333, 0.1734], ["N", 0.0, 0.0, 0.1734], ["N", 0.1667, 0.3333, 0.1734], ["N", 0.3333, 0.6667, 0.1734], ["N", 0.3333, 0.1667, 0.1734], ["N", 0.5, 0.5, 0.1734], ["N", 0.6667, 0.8333, 0.1734], ["N", 0.5, 0.0, 0.1734], ["N", 0.6667, 0.3333, 0.1734], ["N", 0.8333, 0.6667, 0.1734], ["N", 0.8333, 0.1667, 0.1734], ["Ga", 0.0, 0.5, 0.2137], ["Ga", 0.1667, 0.8333, 0.2137], ["Ga", 0.0, 0.0, 0.2137], ["Ga", 0.1667, 0.3333, 0.2137], ["Ga", 0.3333, 0.6667, 0.2137], ["Ga", 0.3333, 0.1667, 0.2137], ["Ga", 0.5, 0.5, 0.2137], ["Ga", 0.6667, 0.8333, 0.2137], ["Ga", 0.5, 0.0, 0.2137], ["Ga", 0.6667, 0.3333, 0.2137], ["Ga", 0.8333, 0.6667, 0.2137], ["Ga", 0.8333, 0.1667, 0.2137], ["N", 0.1667, 0.6667, 0.2269], ["N", 0.3333, 1.0, 0.2269], ["N", 0.1667, 0.1667, 0.2269], ["N", 0.3333, 0.5, 0.2269], ["N", 0.5, 0.8333, 0.2269], ["N", 0.5, 0.3333, 0.2269], ["N", 0.6667, 0.6667, 0.2269], ["N", 0.8333, 1.0, 0.2269], ["N", 0.6667, 0.1667, 0.2269], ["N", 0.8333, 0.5, 0.2269], ["N", 0.0, 0.8333, 0.2269], ["N", 1.0, 0.3333, 0.2269], ["H", 0.3333, 1.0, 0.2478], ["H", 0.1667, 0.1667, 0.2478], ["H", 0.3333, 0.5, 0.2478], ["H", 0.5, 0.8333, 0.2478], ["H", 0.6667, 0.6667, 0.2478], ["H", 0.6667, 0.1667, 0.2478], ["H", 0.8333, 0.5, 0.2478], ["H", 0.0, 0.8333, 0.2478], ["H", 1.0, 0.3333, 0.2478], ["O", 0.1993, 0.7796, 0.7307], ["O", 0.6864, 0.7589, 0.8478], ["Nd", 0.517, 0.8214, 0.8314], ["Nd", 0.8794, 0.3782, 0.6395], ["O", 0.1673, 0.4936, 0.7391], ["Nd", 0.5513, 0.2742, 0.7516], ["O", 0.6464, 0.8751, 0.9644], ["Nd", 0.8944, 0.833, 0.8193], ["O", 0.382, 0.3504, 0.7744], ["O", 0.5182, 0.5139, 0.9033], ["O", 0.2484, 0.1579, 0.8183], ["Nd", 0.6478, 0.1972, 0.8688], ["O", 0.1033, 0.9082, 0.791], ["O", 0.8676, 0.1761, 0.617], ["O", 0.5257, 0.5157, 0.6132], ["O", 0.0304, 0.5224, 0.9606], ["O", 0.1669, 0.3413, 0.6164], ["O", 0.089, 0.6269, 0.7844], ["O", 0.1662, 0.6653, 0.9164], ["Nd", 0.316, 0.689, 0.7653], ["O", 0.932, 0.1464, 0.7807], ["O", 0.1422, 0.3906, 0.9171], ["O", 0.3042, 0.6813, 0.8567], ["O", 0.4771, 0.9027, 0.7897], ["O", 0.9677, 0.0329, 0.846], ["Nd", 0.3477, 0.4821, 0.6449], ["O", 0.0055, 0.9839, 0.9633], ["Nd", 0.5811, 0.5914, 0.7667], ["Nd", 0.1784, 0.1105, 0.8661], ["Nd", 0.9317, 0.2121, 0.8278], ["O", 0.8765, 0.1857, 0.9611], ["O", 0.4423, 0.6306, 0.7989], ["O", 0.7254, 0.4039, 0.9], ["Nd", 0.7165, 0.9779, 0.7617], ["O", 0.0177, 0.5884, 0.6121], ["O", 0.5712, 0.2201, 0.7968], ["O", 0.0405, 0.9771, 0.616], ["Nd", 0.0275, 0.768, 0.642], ["Nd", 0.9993, 0.735, 0.7566], ["O", 0.4623, 0.0646, 0.6823], ["O", 0.5676, 0.8569, 0.9062], ["Si", 0.9285, 0.92, 0.7096], ["Nd", 0.0591, 0.5716, 0.8324], ["O", 0.842, 0.3658, 0.809], ["Nd", 0.1321, 0.5938, 0.7001], ["Nd", 0.3207, 0.4058, 0.8166], ["O", 0.6179, 0.9203, 0.6751], ["O", 0.1219, 0.408, 0.8076], ["Nd", 0.016, 0.8551, 0.9276], ["Nd", 0.3443, 0.8763, 0.8896], ["Nd", 0.3585, 0.022, 0.8051], ["Nd", 0.6367, 0.6974, 0.9367], ["Nd", 0.6492, 0.0587, 0.9377], ["Si", 0.1722, 0.6633, 0.9496], ["Nd", 0.2559, 0.9787, 0.7062], ["Nd", 0.5953, 0.7395, 0.6979], ["Nd", 0.7287, 0.1382, 0.6941], ["O", 0.954, 0.5786, 0.669], ["Nd", 0.3211, 0.5278, 0.8907], ["O", 0.6621, 0.7956, 0.6162], ["Nd", 0.4899, 0.2125, 0.6469], ["O", 0.2739, 0.3494, 0.8631], ["O", 0.6276, 0.2532, 0.9623], ["O", 0.699, 0.3156, 0.6723], ["O", 0.7955, 0.162, 0.9025], ["O", 0.9515, 0.2703, 0.6724], ["O", 0.4511, 0.0167, 0.6165], ["O", 0.9199, 0.6691, 0.8431], ["O", 0.3044, 0.2, 0.9586], ["O", 0.3132, 0.67, 0.9618], ["O", 0.3031, 0.2553, 0.6553], ["Nd", 0.4182, 0.8492, 0.6512], ["O", 0.0523, 0.9645, 0.7328], ["O", 0.1656, 0.8025, 0.961], ["O", 0.826, 0.6864, 0.9588], ["O", 0.6469, 0.3816, 0.8402], ["O", 0.8059, 0.6635, 0.6154], ["O", 0.0233, 0.0607, 0.9059], ["O", 0.3578, 0.6359, 0.679], ["O", 0.0109, 0.9596, 0.6798], ["O", 0.7787, 0.8073, 0.7788], ["O", 0.1797, 0.9333, 0.8914], ["O", 0.2107, 0.8149, 0.6699], ["Si", 0.6953, 0.3707, 0.809], ["O", 0.337, 0.0885, 0.7503], ["Nd", 0.9687, 0.3855, 0.7641], ["Nd", 0.9411, 0.4023, 0.9096], ["O", 0.7181, 0.181, 0.7406], ["O", 0.8283, 0.7496, 0.7115], ["O", 0.3454, 0.6667, 0.6177], ["O", 0.4273, 0.9943, 0.8482], ["O", 0.6366, 0.6222, 0.6593], ["Nd", 0.0414, 0.1472, 0.6463], ["Nd", 0.5195, 0.3213, 0.9307], ["Nd", 0.7645, 0.52, 0.6975], ["O", 0.7122, 0.0486, 0.8456], ["O", 0.7092, 0.487, 0.7863], ["O", 0.9161, 0.5204, 0.73], ["O", 0.9552, 0.3857, 0.8627], ["O", 0.5337, 0.7525, 0.742], ["Nd", 0.7168, 0.576, 0.8716], ["O", 0.5018, 0.1058, 0.9077], ["Si", 0.6631, 0.6562, 0.6267], ["O", 0.823, 0.981, 0.7164], ["Nd", 0.7936, 0.954, 0.8821], ["Nd", 0.0855, 0.1977, 0.9423], ["Nd", 0.1642, 0.1297, 0.7711], ["O", 0.5863, 0.4695, 0.7275], ["O", 0.8098, 0.7652, 0.9032], ["O", 0.6739, 0.3283, 0.6153], ["O", 0.5202, 0.4932, 0.9616]]}, "definitions": "The barrier for holes is the channel's valence edge less the insulator's, and that for electrons is the insulator's conduction edge less the channel's. By our own rule, the glass's valence edge passes over one filled level for every 20 anions, which in oxides usually puts it 0.2 to 0.7 eV under the highest, and with nitrogen can put it further. Its conduction edge passes over up to as many empty levels that are spread over fewer than ten atoms.", "run_times": ["r²SCAN and HSE06 on the channel's crystal in our DFT code (4 atoms): 11 s on 16 vCPUs (Intel Xeon).", "melt, quench and vibrations of the glass with PET-MAD, 6 runs (97 atoms): 2,297 to 3,322 s each on 4 vCPUs (AMD EPYC).", "r²SCAN relaxation of the glass in our DFT code, 6 runs (97 atoms): 269 to 788 s each on 16 vCPUs (Intel Xeon).", "levels of the glass in our DFT code, once with HSE06 and twice with dielectric-dependent PBE0, 6 runs (97 atoms): 354 to 674 s each on 16 vCPUs (Intel Xeon).", "melt and quench of the insulator on the channel with PET-MAD, 10 runs (279 atoms): 1,305 to 2,362 s each on 16 vCPUs (AMD EPYC).", "r²SCAN relaxation of the stack in our DFT code, 10 runs (369 atoms): 672 to 2,217 s each on 16 vCPUs (Intel Xeon)."]}